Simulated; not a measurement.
{"subject": "Diffusion of one Ir adatom on TiN(111), with a full layer of O in the places of the next N, and H on one O in three", "series": ["Adatoms on TiN(111), with a full layer of O in the places of the next N, and H on one O in three, in which the adatom changes"], "substrate": "The cell has Ti₄₈H₄N₃₆O₂₄ and one adatom, in 10.35 × 10.35 Å at 120°, and is 25.8 Å high. The slab was cut from the bulk crystal, with 7 atomic layers, of which 4 are Ti. The lowest 3 are held at the bulk's places. A held layer of O covers its back. Its lattice constants are r²SCAN+rVV10's. The full, ordered layer is an idealised ending. The clean slab was relaxed in each semilocal method, also from one random shake, which found nothing lower by over 0.02 eV.", "method": {"r²SCAN+rVV10": "Plane-wave PAW in the DFT code, with a cutoff of 570 eV (the middle of a smooth one), 3 × 3 k-points centred on Γ, Gaussian smearing of 0.15 eV extrapolated to zero, and a dipole correction. Spin is collinear, with a free moment. Each site and saddle is converged to 0.03 eV/Å on DFT's own forces, and each saddle's DFT curvature along its path is negative or nearly zero, unless a doubt says otherwise. Forces had an SCF tolerance of 1e-6 eV an atom, which is looser than the default. Each energy had the default, and the program's search for lower electronic states.", "rev-vdW-DF2": "Converged in the same way in the same cell, with a cutoff of 510 eV. Its points began at r²SCAN+rVV10's, and it had no search of its own for other sites or paths.", "RPBE": "Converged in the same way in the same cell, with a cutoff of 510 eV. Its points began at r²SCAN+rVV10's, and it had no search of its own for other sites or paths.", "search": "The learned potential PET-MAD-S v1.6.0, corrected to this case's 99 r²SCAN+rVV10 points, proposed the structures. From 10 unlike places it found 22 sites and traced 63 paths between sites. Exchange with the surface's atoms isn't covered. Every energy here is DFT's, but which sites a saddle joins, and the stability of each point in other directions, rest on that corrected potential. Two uncorrected potentials also relaxed starts on and between the surface's caps. DFT tried 2 proposals of theirs, which gave no site under the lowest until then.", "left_out": "The energies have no zero-point or thermal part, and no spin–orbit coupling. The cell is neutral, and the surface has no defects but those named."}, "known_errors": ["Against 87 measured barriers on flat faces, mostly of metals, r²SCAN+rVV10's median error is 26% (0.08 eV), more often too high than too low, which misses our mark of 20%. Between cases that share an adatom or a substrate and differ by over 0.1 eV, it has the right order in 169 of 186 pairs, with a mean error of 47% of the mean difference. The measurements have errors too, and those of different laboratories sometimes differ severalfold. Only 9 of them aren't on metals (Ge(001), Si(001), TiO2(110), graphene), and there the median error is 31% (0.09 eV), or 26% in PBEsol.", "Against 26 measured adsorption energies of metal atoms, nearly all on metals, r²SCAN+rVV10's median error is 26% (0.53 eV; always guessing the measured median gives 15%), and it binds too strongly in 21. That misses our mark of 10%.", "A harder search from other starts, begun on another potential, was made for 19 random cases of this sort (4 slower ones, on the less symmetric faces above all, had not ended, and may do worse). It changed 1 of 18 barriers by over 0.03 eV (+0.12 eV), and 3 more had a value in only one of the searches. Rearranged structures are only met by chance, and it met one over 0.1 eV below the usual search's lowest in 4 of those cases. In one its lowest site was 0.1 eV (3%) lower.", "Thicker or wider slabs of this sort weren't tried with an adatom."], "meanings": "An adsorption energy is from the clean slab and the free atom, and is negative where the atom binds. A barrier for hopping is the highest saddle on the lowest route that was found from the adatom's lowest site to a copy of it, less that site's energy. A structure counts as rearranged, and not as a site, if an atom of the slab has left its place, or if the adatom lies over 2 Å below where it would touch the slab from above (by covalent radii). Hydrogen isn't counted in that height, and at a site the hydrogens may have turned, and one may have left its atom, by up to 4.2 Å.", "doubts": ["Some of these results are doubtful; see the notes after them."], "energies_eV": {"adsorption energy": {"r²SCAN+rVV10": -3.52, "rev-vdW-DF2": -3.722, "RPBE": -2.54}, "adsorption energy in the rearranged structure": {"r²SCAN+rVV10": -6.153}}, "not_found": ["r²SCAN+rVV10 has no barrier for hopping in the easiest direction, as the paths that were tried lead down into a rearranged structure."], "agreement_between_methods": ["The adsorption energy spans 1.182 eV among these 3 methods, or 36% of their mean size.", "They agree on the sign of each energy that more than one of them gives."], "sites_and_saddles_in_r²SCAN+rVV10": {"lowest site": {"nearest_neighbours_A": "1 H at 1.56, 1 O at 2.03, 1 O at 2.05, 1 O at 2.27, 1 Ti at 2.40, 1 Ti at 2.59, 1 H at 2.71, 1 Ti at 2.81", "height_over_the_clean_slab's_outermost_atom_A": -0.2, "most_displaced_atom_of_the_slab_but_any_H_that_keeps_its_bond": "H, by 3.71 Å, with its neighbours 1 Ir at 1.56 Å", "adatom's_Bader_charge_e": 0.32, "adatom's_Hirshfeld_moment_muB": 0.0, "change_in_the_work_function_eV": 0.43, "atoms_around_the_adatom_A": "Ir 0.00 0.00 0.00; H -0.59 -1.31 0.61; O 1.71 -1.08 -0.17; O -1.83 0.57 -0.73; O 0.91 1.90 -0.84; Ti -0.89 -1.10 -1.93; Ti 1.83 0.36 -1.80; H 2.49 -1.00 0.41; Ti -0.81 1.86 -1.94; N 0.04 0.43 -3.10; O -1.74 -2.60 -0.93; Ti 1.83 -2.57 -1.77; O 3.57 0.47 -0.90; H -1.70 3.42 0.19; Ti -3.44 0.47 -1.79; O -1.68 3.44 -0.78; N 0.05 -2.54 -3.07; N -2.56 -1.05 -3.10; N 2.64 -1.07 -3.06"}, "other site 1": {"energy_over_the_lowest_site_eV": 0.241, "nearest_neighbours_A": "1 H at 1.62, 1 O at 2.03, 1 Ti at 2.50, 1 O at 2.51, 1 Ti at 2.52, 1 O at 2.52, 1 Ti at 2.60", "height_over_the_clean_slab's_outermost_atom_A": 0.15, "most_displaced_atom_of_the_slab_but_any_H_that_keeps_its_bond": "H, by 1.87 Å, with its neighbours 1 Ir at 1.62 Å", "adatom's_Bader_charge_e": -0.15, "adatom's_Hirshfeld_moment_muB": 0.0, "change_in_the_work_function_eV": 0.82, "atoms_around_the_adatom_A": "Ir 0.00 0.00 0.00; H 1.32 0.00 0.94; O -1.64 0.02 -1.20; Ti -0.52 1.51 -1.92; O 1.33 -1.72 -1.25; Ti -0.47 -1.40 -2.05; O 1.30 1.77 -1.24; Ti 1.92 0.04 -1.75; N 0.36 0.03 -3.29; H -1.44 -3.05 -0.16; O -1.42 -3.01 -1.12; O -1.41 3.04 -1.24; Ti -3.18 -0.04 -2.31; O 3.75 0.02 -1.22"}, "other site 2": {"energy_over_the_lowest_site_eV": 0.271, "nearest_neighbours_A": "1 H at 1.62, 1 O at 2.03, 2 Ti at 2.49, 2 O at 2.50, 1 Ti at 2.60", "height_over_the_clean_slab's_outermost_atom_A": 0.14, "most_displaced_atom_of_the_slab_but_any_H_that_keeps_its_bond": "H, by 2.94 Å, with its neighbours 1 Ir at 1.62 Å", "adatom's_Bader_charge_e": -0.11, "adatom's_Hirshfeld_moment_muB": 0.0, "change_in_the_work_function_eV": 0.79, "atoms_around_the_adatom_A": "Ir 0.00 0.00 0.00; H 1.34 0.00 0.92; O -1.66 0.00 -1.17; Ti -0.55 1.49 -1.92; Ti -0.55 -1.49 -1.92; O 1.28 1.76 -1.24; O 1.28 -1.76 -1.24; Ti 1.81 0.00 -1.87; N 0.32 0.00 -3.28; O -1.43 3.03 -1.22; O -1.43 -3.03 -1.22; H 3.87 0.00 -0.14; O 3.75 0.00 -1.10; Ti -3.25 0.00 -2.22"}, "rearranged structure": {"energy_over_the_lowest_site_eV": -2.633, "nearest_neighbours_A": "3 H at 1.56, 2 O at 2.21, 1 O at 2.22, 1 Ti at 2.77, 2 Ti at 2.79", "height_over_the_clean_slab's_outermost_atom_A": 0.18, "most_displaced_atom_of_the_slab_but_any_H_that_keeps_its_bond": "H, by 3.87 Å, with its neighbours 1 Ir at 1.56 Å", "adatom's_Bader_charge_e": 0.5, "adatom's_Hirshfeld_moment_muB": 0.0, "change_in_the_work_function_eV": 1.7, "atoms_around_the_adatom_A": "Ir 0.00 0.00 0.00; H 1.25 0.00 0.94; H -0.61 1.09 0.94; H -0.61 -1.09 0.94; O 0.90 1.58 -1.26; O 0.90 -1.58 -1.27; O -1.83 0.00 -1.26; Ti 1.70 0.00 -2.18; Ti -0.87 -1.49 -2.19; Ti -0.86 1.49 -2.20; N -0.01 0.00 -3.43; O 3.45 0.00 -1.29; O -1.73 -2.99 -1.29; O -1.74 3.00 -1.30; Ti 1.75 3.04 -2.25; Ti 1.74 -3.04 -2.25; Ti -3.48 0.06 -2.32"}}, "clean_surface": {"work_function_eV": {"r²SCAN+rVV10": 3.55, "rev-vdW-DF2": 3.85, "RPBE": 3.57}, "top_layer's_d_band_centre_from_the_Fermi_level_eV": {"r²SCAN+rVV10": {"Ti": 0.75}}}, "free_atom": {"moment_muB": {"r²SCAN+rVV10": 3.0, "rev-vdW-DF2": 3.0, "RPBE": 3.0}}, "notes_on_the_results": {"doubts": ["The search met a structure in which the atom has gone beneath the surface, or displaced or reacted with its atoms, and which is 2.63 eV lower in r²SCAN+rVV10. So any barriers are those of a metastable adatom, and the barrier to that structure, which wasn't calculated, may be lower.", "At the lowest site one O–H bond has gone from 0.96 to 3.96 Å, with that H 1.56 Å from the adatom. So the adsorption energy includes a partial or whole reaction with the surface, and a hop may break and remake such bonds."]}, "run_times": ["r²SCAN+rVV10 relaxation of a clean slab (112 atoms): 1,035 s on 16 vCPUs (Intel Xeon).", "search for sites and paths on the learned potential PET-MAD-S v1.6.0 (113 atoms): 2,164 s on 8 vCPUs (Intel Xeon).", "r²SCAN+rVV10 single points that steer the search in the DFT code, 29 runs (113 atoms): 137 to 1,484 s each on 16 vCPUs (AMD EPYC, AMD EPYC 9755, AMD EPYC 9R45, Intel Xeon, Intel Xeon Platinum 8488C).", "search for sites and paths on the learned potential PET-MAD-S v1.6.0, corrected to the DFT points so far, 9 runs (113 atoms): 3,258 to 9,337 s each on 16 vCPUs (AMD EPYC, Intel Xeon).", "r²SCAN+rVV10 points that settle a minimum, and its search for lower states, in the DFT code, 6 runs (113 atoms): 1,529 to 4,245 s each on 16 vCPUs (Intel Xeon, Intel Xeon 6975P-C).", "r²SCAN+rVV10 points that settle a saddle, and its search for lower states, in the DFT code, 5 runs (113 atoms): 859 to 4,909 s each on 16 vCPUs (AMD EPYC, AMD EPYC 9755, Intel Xeon, Intel Xeon 6975P-C).", "search for sites between the caps, on the learned potential PET-MAD-S v1.6.0 (113 atoms): 266 s on 16 vCPUs (Intel Xeon).", "search for sites between the caps, on the learned potential PET-OMAD-S v1.0.0 (113 atoms): 126 s on 16 vCPUs (AMD EPYC).", "r²SCAN+rVV10 single point of a clean slab, with the search for lower states, in the DFT code (112 atoms): 778 s on 16 vCPUs (AMD EPYC).", "r²SCAN+rVV10 states of a free atom in the DFT code (1 atoms): 242 s on 8 vCPUs (AMD EPYC).", "rev-vdW-DF2 relaxation of a clean slab, 2 runs (112 atoms): 41 to 422 s each on 16 vCPUs (AMD EPYC).", "rev-vdW-DF2 single point of a clean slab, with the search for lower states, in the DFT code (112 atoms): 1,004 s on 16 vCPUs (Intel Xeon).", "rev-vdW-DF2 states of a free atom in the DFT code (1 atoms): 81 s on 8 vCPUs (AMD EPYC).", "rev-vdW-DF2 points that settle a minimum, and its search for lower states, in the DFT code (113 atoms): 847 s on 16 vCPUs (Intel Xeon).", "RPBE relaxation of a clean slab, 2 runs (112 atoms): 40 to 530 s each on 16 vCPUs (AMD EPYC).", "RPBE single point of a clean slab, with the search for lower states, in the DFT code (112 atoms): 351 s on 16 vCPUs (Intel Xeon).", "RPBE states of a free atom in the DFT code (1 atoms): 68 s on 8 vCPUs (AMD EPYC).", "RPBE points that settle a minimum, and its search for lower states, in the DFT code (113 atoms): 857 s on 16 vCPUs (Intel Xeon)."]}